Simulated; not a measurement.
{"film": "amorphous In–Ga–Zn oxide (In:Ga:Zn = 5:1:3)", "defect": "two H in an oxygen vacancy", "method": "Plane-wave PAW DFT in VASP 6.6.1, with the potentials In_d, Ga_d_GW, Zn, O and H, at 450 eV, in a periodic amorphous cell of about 72 metal atoms, made self-consistent at the one k-point (¼, ¼, ¼). Each run begins with a rough one in PBEsol, which in a charged cell gives a BRMIX warning, as it starts from neutral atoms. Every run is a single point at a structure that r²SCAN relaxed in our DFT code, in a cell that a learned potential had quenched. A defect's structure is a minimum from a search about one site. It needn't be the lowest there, nor its charge the stable one. The cell has one defect for about 100 O, and a uniform background cancels any charge. Its O are matched to the perfect film's by the least movement, which also names any vacant site, and a distance from the defect is from the nearest of that site and its H. r²SCAN and LAK are meta-GGAs, and HSE06 is a screened hybrid. A quadrupole coupling, as NMR sees it, is C_Q = eQV_zz/h, where V_zz is the largest principal value in size of the electric field gradient at the nucleus, with the atoms at rest and no spin. η is that tensor's asymmetry, from 0 to 1, and near 1 the sign of C_Q means little. Q is 2.85783 for ²H, −25.58 for ¹⁷O, 772 for ¹¹⁵In, 107 for ⁷¹Ga and 122 for ⁶⁷Zn, in mb (Pyykkö, Mol. Phys. 116, 1328, 2018), the last good to 8%. The cores are frozen, so their polarisation is left out. The atoms described are any H, any hydroxyl's O, the nearest metal to any H on metal and, where electrons are trapped, the nearby metal or pair of metals whose spheres gain most s electrons in r²SCAN. Beside an H, those must also match the metals that hold the electrons in our DFT code. If that leaves no O or no metal, the most changed one is added, which is that within 4 Å whose 1s level the defect moves most, up or down. In, Ga and Zn count as bonded to O within 2.65, 2.35 and 2.5 Å, and to H within 2.45, 2.2 and 2.25, and H to O within 1.3. Sites with no such form, which can be most of them, give no value. Two sites that lead to one form count once, and a quantity is over those that have it in all its methods.", "film's_making": "The film is modelled by 6 cubic, periodic and stoichiometric cells of 168 atoms, with no surface and no hydrogen of their own. A learned potential cooled each from a melt, at 10 K/ps from 1,900 to 700 K, at no pressure. 2 more of this film's cells were dropped for beginning to crystallise. r²SCAN relaxed the cells to zero pressure, though a cube keeps a shear stress of about 1 GPa, and aged them: it put a vacancy (neutral, and +2) or a proton at each O, or a hydride beside each metal atom, relaxed, undid that and relaxed again, and kept any form that was over 0.04 eV lower with no O–O or metal–metal bond. A wider search can still find lower ones. A sputtered or ALD film isn't made so, and its structure may differ.", "known_errors": "Against PySCF's r²SCAN with all electrons in 11 small molecules, the gradients at In, Ga and Zn were on average 10 to 12% too small with the usual potentials, and 2 to 4% with semicore ones, which free the next s and p shells. With either they were about 4% too small at O, and 3% too large at H. In four cells of amorphous InGaZnO₄, semicore potentials raised In's by 10%, Ga's by 9% and Zn's by 4%. No value here is corrected for that. In five defects' cells with the usual potentials, a cutoff of 600 eV or four k-points moved an element's in r²SCAN by under 1% on average. No larger cell was tried, and no second code has repeated a film.", "lab_check": "Against seven measured couplings of Zn, Ga and O in crystalline oxides and hydroxides, r²SCAN's median miss was 20%, which misses our bar of 15%, LAK's 20% and HSE06's 18%. r²SCAN's were 20 to 26% too small at three Ga, 43% at the one Zn, and up to 17% too large at three O. With semicore potentials, which we tried afterwards, its median miss was 18%. We found none at In or H, or in a film.", "summary_of": "Quadrupole couplings", "density_g/cm³": 6.31, "cells": 6, "the size of ²H's C_Q at a hydroxyl's H at charge +2, in MHz": {"values": 6, "how_many_of_those_are_of_a_form_that": {"leaves a lasting rearrangement of the film": 1}, "mean": {"r²SCAN": 0.218, "LAK": 0.216, "HSE06": 0.218}, "standard_deviation": {"r²SCAN": 0.045, "LAK": 0.046, "HSE06": 0.046}, "least": {"r²SCAN": 0.144, "LAK": 0.139, "HSE06": 0.144}, "most": {"r²SCAN": 0.276, "LAK": 0.275, "HSE06": 0.278}, "mean_by_the_atom's_neighbours,_or_for_a_hydroxyl's_H_by_its_O's": {"In3 (3 values)": {"r²SCAN": 0.205, "LAK": 0.203, "HSE06": 0.206}, "InZn2 (3 values)": {"r²SCAN": 0.23, "LAK": 0.229, "HSE06": 0.231}}}, "the size of ²H's C_Q at an H on metal at charge +2, in MHz": {"values": 6, "how_many_of_those_are_of_a_form_that": {"leaves a lasting rearrangement of the film": 1}, "mean": {"r²SCAN": 0.052, "LAK": 0.054, "HSE06": 0.053}, "standard_deviation": {"r²SCAN": 0.009, "LAK": 0.009, "HSE06": 0.009}, "least": {"r²SCAN": 0.044, "LAK": 0.046, "HSE06": 0.045}, "most": {"r²SCAN": 0.064, "LAK": 0.066, "HSE06": 0.066}}, "the size of ²H's C_Q at an H on metal at charge 0, in MHz": {"values": 12, "how_many_of_those_are_of_a_form_that": {"leaves a lasting rearrangement of the film": 2}, "mean": {"r²SCAN": 0.055, "LAK": 0.058, "HSE06": 0.057}, "standard_deviation": {"r²SCAN": 0.012, "LAK": 0.013, "HSE06": 0.013}, "least": {"r²SCAN": 0.034, "LAK": 0.035, "HSE06": 0.035}, "most": {"r²SCAN": 0.075, "LAK": 0.078, "HSE06": 0.078}}, "the size of ¹¹⁵In's C_Q at the nearest metal to an H on metal at charge +2, in MHz": {"values": 5, "how_many_of_those_are_of_a_form_that": {"leaves a lasting rearrangement of the film": 1}, "mean": {"r²SCAN": 235, "LAK": 234, "HSE06": 247}, "standard_deviation": {"r²SCAN": 56, "LAK": 57, "HSE06": 58}, "least": {"r²SCAN": 162, "LAK": 159, "HSE06": 174}, "most": {"r²SCAN": 288, "LAK": 286, "HSE06": 304}}, "the size of ¹¹⁵In's C_Q at the nearest metal to an H on metal at charge 0, in MHz": {"values": 8, "how_many_of_those_are_of_a_form_that": {"leaves a lasting rearrangement of the film": 1}, "mean": {"r²SCAN": 259, "LAK": 258, "HSE06": 272}, "standard_deviation": {"r²SCAN": 100, "LAK": 99, "HSE06": 105}, "least": {"r²SCAN": 159, "LAK": 160, "HSE06": 165}, "most": {"r²SCAN": 441, "LAK": 437, "HSE06": 462}, "mean_by_the_atom's_neighbours,_or_for_a_hydroxyl's_H_by_its_O's": {"4 O and 1 H (4 values)": {"r²SCAN": 204, "LAK": 203, "HSE06": 215}, "5 O and 1 H (3 values)": {"r²SCAN": 273, "LAK": 271, "HSE06": 285}}}, "the size of ¹⁷O's C_Q at a hydroxyl's O at charge +2, in MHz": {"values": 6, "how_many_of_those_are_of_a_form_that": {"leaves a lasting rearrangement of the film": 1}, "mean": {"r²SCAN": 4.68, "LAK": 4.99, "HSE06": 4.69}, "standard_deviation": {"r²SCAN": 0.93, "LAK": 0.91, "HSE06": 0.95}, "least": {"r²SCAN": 3.16, "LAK": 3.53, "HSE06": 3.1}, "most": {"r²SCAN": 5.96, "LAK": 6.24, "HSE06": 5.93}, "mean_by_the_atom's_neighbours,_or_for_a_hydroxyl's_H_by_its_O's": {"In3 (3 values)": {"r²SCAN": 4.58, "LAK": 4.85, "HSE06": 4.56}, "InZn2 (3 values)": {"r²SCAN": 4.79, "LAK": 5.13, "HSE06": 4.82}}}, "the size of ¹⁷O's C_Q at the most changed O within 4 Å at charge 0, in MHz": {"values": 6, "how_many_of_those_are_of_a_form_that": {"leaves a lasting rearrangement of the film": 1}, "mean": {"r²SCAN": 3.24, "LAK": 3.08, "HSE06": 3.38}, "standard_deviation": {"r²SCAN": 1.21, "LAK": 1.09, "HSE06": 1.3}, "least": {"r²SCAN": 1.8, "LAK": 1.8, "HSE06": 1.82}, "most": {"r²SCAN": 4.71, "LAK": 4.51, "HSE06": 4.93}}}